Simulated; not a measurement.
{"formula": "Sc3CrO6", "space_group": "R-3", "property": "electronic permittivity and Born charges", "method": {"name": "HSE06 perturbation theory, with the ions held, on the structure from r²SCAN+U (U = 1 eV on Cr), in its magnetic order", "program": "dft", "known_error": "In our tests of HSE06 on 15 magnetic insulators, beside four in which it gave no value or didn't finish, the electronic permittivity was typically 6% from the measured one, and no crystal's mean error was much over 10%, except in two compounds of Eu, whose values were 20 and 51% too high."}, "notes": ["The indices and the reflectance, at normal incidence, hold well below the gap and above the vibrations, and the polarisability is by Clausius and Mossotti's relation. A single permittivity is a mean over directions, and the single index and the reflectance follow from the mean electronic permittivity. The principal indices are listed lowest first, and the birefringence is their spread.", "Tensors have x along a and y in the plane of a and b, and a Born tensor is that of the atom at its site's listed position, with a row for each direction of the field. An element's sites are numbered in the structure's order.", "The structure's stability wasn't tested in HSE06.", "The remaining notes are on the crystal's structure and ground state.", "In our tests on oxides, the gap in r²SCAN with a U missed measured ones by 0.5 eV on average, and was about as often too wide as too narrow.", "r²SCAN+U can choose the wrong magnetic order, or give one to a crystal that really has none."], "caution": "The crystal's structure or ground state is in some doubt; see the notes after the results.", "structure": {"cell": {"a": 8.773, "c": 10.225}, "sites": [["Sc", "18f", 0.0426, 0.2673, 0.2051], ["Cr", "3a", 0, 0, 0], ["Cr", "3b", 0, 0, 0.5], ["O", "18f", 0.0247, 0.2087, 0.4009], ["O", "18f", 0.0274, 0.1867, 0.8784]], "relaxed_in": "r²SCAN+U (U = 1 eV on Cr)", "starting_structure": "a calculated one from the Alexandria database"}, "values": {"electronic_permittivity": 4.13, "refractive_index": 2.03, "principal_refractive_indices": [2.017, 2.038, 2.038], "birefringence": 0.021, "reflectance_below_the_gap": 0.116, "electronic_polarisability_Å3_per_formula_unit": 13.8, "electronic_permittivity_tensor": [[4.15, 0, 0], [0, 4.15, 0], [0, 0, 4.07]], "born_charges_e": [{"site": "Sc", "mean": 3.7, "tensor": [[3.92, 0.01, 0.08], [0.05, 3.57, 0], [-0.06, -0.08, 3.61]]}, {"site": "Cr1", "mean": 3.05, "tensor": [[2.72, -0.02, 0], [0.02, 2.72, 0], [0, 0, 3.71]]}, {"site": "Cr2", "mean": 3.15, "tensor": [[3.53, 0.17, 0], [-0.17, 3.53, 0], [0, 0, 2.4]]}, {"site": "O1", "mean": -2.36, "tensor": [[-2.0, 0.03, -0.09], [0.08, -2.3, 0.44], [0.06, 0.39, -2.78]]}, {"site": "O2", "mean": -2.37, "tensor": [[-2.49, 0.14, -0.2], [0.11, -2.78, 0.35], [-0.21, 0.42, -1.85]]}]}, "ground_state": {"method": "r²SCAN+U", "program": "dft", "energy_above_hull_meV_per_atom": 0, "magnetic_order": "ferromagnetic", "kind_of_order_is_decided_in_this_method": false}, "notes_on_the_results": {"notes": ["The remaining notes are on the crystal's structure and ground state.", "The magnetic order is undecided, since the lowest states are too close to rank with confidence.", "The gap depends on the order: in r²SCAN+U and on the same k-points, another state, with opposed spins and no net moment, has a gap that is 0.24 eV wider."]}, "run_times": {"this_property": ["HSE06 single point (20 atoms, 3×3×3 k-mesh, spin-polarised): 19 s on 16 vCPUs (AMD EPYC).", "HSE06 DFPT permittivity and Born charges with their ground state (20 atoms, 3×3×3 k-mesh, spin-polarised): 3.8 min on 32 vCPUs (AMD EPYC).", "Together these used 2.1 vCPU-hours."]}}